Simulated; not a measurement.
{"formula": "Ba2SrPd", "space_group": "Immm", "property": "Bader charges", "method": {"name": "r²SCAN+rVV10, with Bader's analysis of the density", "program": "our DFT code", "known_error": "In our tests on over 100 crystals, our DFT code's and VASP's mean charges of an element differed by 0.01 e in the median, and by about 0.3 e at most, in perchlorates, where our DFT code's match a calculation with all the electrons."}, "notes": ["A Bader charge is not an oxidation state: in a salt it's usually smaller, and in an alloy it also counts how the atoms share the space.", "Our own script averages the atoms' charges, and gives any maximum of the density on a bond between two like atoms of a non-metal or metalloid to those atoms.", "Electrons between the atoms, as in an electride, count as an atom's unless the density has a maximum there."], "caution": "The crystal's structure or ground state is in some doubt; see the notes after the results.", "structure": {"cell": {"a": 4.581, "b": 6.122, "c": 13.528}, "sites": [["Ba", "4i", 0, 0, 0.3433], ["Sr", "2a", 0, 0, 0], ["Pd", "2d", 0.5, 0, 0.5]], "relaxed_in": "r²SCAN+rVV10", "starting_structure": "a calculated one from the Alexandria database"}, "values": {"mean_charges_e": {"Ba": 0.77, "Sr": 0.45, "Pd": -1.99}, "mean_basin_volumes_Å3": {"Ba": 45.7, "Sr": 49.5, "Pd": 48.9}}, "ground_state": {"method": "r²SCAN+rVV10", "program": "our DFT code", "energy_above_hull_meV_per_atom": 0, "magnetic_order": "none"}, "notes_on_the_results": {"notes": ["The remaining notes are on the crystal's structure and ground state.", "Learned potentials relaxed some other structures of this formula and put them higher, and DFT didn't calculate them, so one may still be lower."]}, "run_times": {"this_property": ["Our DFT code, r²SCAN+rVV10 single point with Bader charges (4 atoms, 1,125 k-points): 13 s on 16 vCPUs (AMD EPYC)."]}}